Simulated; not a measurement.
{"formula": "MnNiPd2", "space_group": "P4/mmm", "property": "relaxed structure and formation energy", "method": {"name": "r²SCAN", "program": "dft", "known_error": "On magnetic metals in our tests, it missed measured formation enthalpies by 0.08 eV per atom and volumes by 2% on average. Its competing phases and elements may have used any of our builds. Put on one zero, their energies agreed within 0.13 meV per atom in nine of ten, but about one magnetic run in fifty ended in another state."}, "notes": ["A learned potential took the relaxation's first steps, and DFT finished it. No distortion of lower symmetry was looked for, except any that an order of spins or orbitals brings, so the crystal may be unstable against one.", "The hull is built from a list of measured and predicted phases of these elements, in the same method. Most of those were relaxed by a learned potential and then loosely by DFT, which in a few left the potential's cell as it was.", "In our tests the cohesive energies of 22 transition metals missed by 0.4 eV per atom on average, and a compound carries its elements' errors in proportion.", "The states at the Fermi level are averaged over about 0.1 eV.", "The formation energy is relative to antiferromagnetic δ-Mn (lower in r²SCAN than its usual form), ferromagnetic fcc Ni and fcc Pd (ferromagnetic in r²SCAN, unlike the real metal; the moments lower that metal by about 10 meV per Pd atom).", "Our list of phases has no other structure of this formula, so none was compared.", "r²SCAN can give a metal moments that are too large, or that the real one lacks, and can choose the wrong order."], "structure": {"cell": {"a": 3.865, "c": 3.672}, "sites": [["Mn", "1a", 0, 0, 0], ["Ni", "1c", 0.5, 0.5, 0], ["Pd", "2e", 0, 0.5, 0.5]], "relaxed_in": "r²SCAN", "before_relaxation": {"source": "a calculated one from the Alexandria database", "space_group": "P4/mmm", "cell": {"a": 3.874, "c": 3.718}, "sites": [["Mn", "1a", 0, 0, 0], ["Ni", "1c", 0.5, 0.5, 0], ["Pd", "2e", 0, 0.5, 0.5]]}}, "values": {"formation_energy_eV_per_atom": -0.275, "energy_above_hull_meV_per_atom": 65, "cohesive_energy_eV_per_atom": 4.3, "band_gap_eV": 0.0, "states_at_fermi_level_per_eV_per_atom": 0.62, "unenhanced_sommerfeld_coefficient_mJ_per_K2_per_mol_of_atoms": 1.46, "density_g_per_cm3": 9.88, "volume_Å3_per_atom": 13.72, "magnetic_order": "ferromagnetic", "kind_of_order_is_decided_in_this_method": true, "net_moment_μB_per_formula_unit": 5.39, "dimensions_of_bonding": 3, "is_polar": false, "nearest_neighbours_Å": {"Mn–Pd": 2.67, "Ni–Pd": 2.67}, "neighbours": {"Mn": "8 Pd at 2.67 Å and 4 Ni at 2.73 Å [cuboctahedron]", "Ni": "8 Pd at 2.67 Å and 4 Mn at 2.73 Å [cuboctahedron]", "Pd": "4 Mn at 2.67 Å, 4 Ni at 2.67 Å and 4 Pd at 2.73 Å [cuboctahedron]"}, "shortest_distances_of_other_pairs_Å": {"Mn–Mn": 3.67, "Ni–Ni": 3.67}, "lowest_mixture_of_other_formulas": [{"formula": "MnPd2", "space_group": "Pnma", "share_of_atoms": 0.75, "formation_energy_eV_per_atom": -0.454, "structure_is_from": "the Materials Project"}, {"formula": "Ni", "share_of_atoms": 0.25}], "energy_above_that_mixture_meV_per_atom": 65}, "run_times": {"relaxation_and_ground_state": ["The learned potential PET-OMat, first guess at the structure, which DFT may not use (4 atoms): 8 s on 4 vCPUs (Intel Xeon).", "r²SCAN single point, 11 runs (spin-polarised): from 7 s (4 atoms, 150 k-points) to 34 s (8 atoms, 432 k-points, light settings) on 4 vCPUs (AMD EPYC), summing to 2.8 min.", "r²SCAN single point, 2 runs (spin-polarised): 12 s (8 atoms, 800 k-points) and 39 s (16 atoms, 224 k-points, light settings) on 16 vCPUs (AMD EPYC).", "r²SCAN relaxation (4 atoms, 686 k-points, spin-polarised, 6 steps): 15 s on 4 vCPUs (AMD EPYC).", "r²SCAN relaxation, 3 runs (spin-polarised): from 12 s (8 atoms, 7×7×7 k-mesh, 6 steps) to 24 s (4 atoms, 3,744 k-points, 7 steps) on 16 vCPUs (AMD EPYC), summing to 50 s.", "r²SCAN single point with band energies (4 atoms, 3,744 k-points, bands at 354 k-points, spin-polarised): 13 s on 16 vCPUs (AMD EPYC).", "Together these used 43 vCPU-minutes."]}}